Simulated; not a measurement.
{"title": "Diffusion of Ni through TaC, by C vacancies", "series": ["Guests in TaC, on the C site", "Ni in conducting carbides, on a non-metal's site"], "method": "Plane-wave PAW DFT in our DFT code, in a neutral periodic cell of the ideal crystal, of fixed size, at 0 K, with no zero-point energy or spin–orbit coupling. The learned potential PET-OMat-S 1.0 proposed starting structures, and gives none of the values. r²SCAN relaxed them with quicker settings: a 2×2×2 k-mesh, a smearing of 0.2 eV, coarser grids, larger cores for a host's late metals, and plane waves that fade out around 390 eV. r²SCAN's energies are single points at those structures, on a 5×5×5 mesh (interpolated from a coarser one) with that cutoff at 510 eV and a search for lower electronic and magnetic states, and are extrapolated from a smearing of 0.1 eV to none. PBEsol, RPBE and optB86b-vdW gave single points on the coarse mesh, with spin only where r²SCAN has moments and with those structures stretched to each one's own lattice, and take r²SCAN's correction for the mesh. HSE06 did likewise at r²SCAN's lattice, for r²SCAN's lowest form and highest saddle alone, though a hybrid on so coarse a mesh is unreliable in a conductor. Tantalum has 13 valence electrons.", "search": "The potential found 8 forms and tried 43 paths between them. r²SCAN then made 9 relaxations, screened the saddles that could matter by single points, and made 3 climbing-image elastic bands, from bent starts. No saddle's vibrations were calculated. The search allows one vacancy, within 5.7 Å of the guest, and at most one host atom on a wrong site, so it leaves out clusters of vacancies. This is diffusion through the perfect lattice, while in a real film grain boundaries are often much faster.", "definitions": "The migration barrier is the highest saddle of the lowest path found on which the guest can travel without end, over the defect's lowest form. The pair has to travel as a whole, so the vacancy must also get round the guest, or leave it and come back. A binding energy is positive where the two attract. The activation energies are the highest saddle over the lone guest on its site, with and without the cost of making the vacancy, and hold at low temperature while few guests are paired. But where a vacancy costs less than the binding energy, most guests on these sites are paired in equilibrium, so the one with equilibrium vacancies counts from the pair, and equals the migration barrier. Clusters aren't allowed for. A guest that prefers another sort of site has to pay that difference too. A removed host atom goes to a reservoir at either of two limits. Each is where the host meets that pure element (body-centred cubic Ta; diamond) or, if that comes first, where the other element's vacancies cost nothing. Each method has its own limits, which are named as in r²SCAN. These are outer bounds, which ignore antisites, the host's other compounds and any that the guest would form. A relaxation volume is by how much the defect would swell a free crystal, and directions are on the conventional cell's three axes.", "known_errors": "Against measurements, the main method's activation energies with equilibrium vacancies, taken at a pure element's chemical potential or midway between the two and not at these records' narrower limits, were 51% off on average (2.25 eV, and at worst 101% too high, for Mo in MoSi₂) for 10 cases in TiC, ZrC, NbC, NiAl, MoSi₂, TiSi₂, CoSi₂ and TiN, and 9 were too high. That misses our mark for the values. The other functionals erred alike. The cell's size and the search's limits explain a part. The rest, which wasn't tested, is probably that real samples are off stoichiometry, and diffuse by clusters of defects or along boundaries. So diffusion in a real film may be many decades faster. The barrier wasn't checked apart from the other terms. In tests, a final mesh 1.6 times as dense moved 9 barriers by 0.01 eV on average (0.4% of their size, and 0.03 eV at most), and 21 vacancies' formation energies by 0.03 eV on average (1.4% of their size, and 0.13 eV at most). Cells of twice the size moved 14 barriers by 0.09 eV on average (3.0% of their size, and 0.39 eV at most), and 12 vacancies' formation energies by 0.07 eV on average (2.3% of their size, and 0.29 eV at most). VASP in our DFT code's place moved 7 barriers by 0.01 eV on average (0.3% of their size, and 0.02 eV at most), and 4 vacancies' formation energies by 0.01 eV on average (0.3% of their size, and 0.02 eV at most). The search can miss a lower path or form. Of 53 routes that a test searched again, twice as hard and with other potentials, 4 ended with a saddle or a resting form over 0.1 eV lower, and 2 with one that much higher, by up to 23% of the barrier. Binding energies are less sure in proportion. The denser mesh moved 7 of them by 0.03 eV on average (9% of their size, and 0.06 eV at most), and the larger cells moved 10 by 0.04 eV (10%, and 0.14 eV at most).", "host": {"name": "TaC", "structure": "rock salt", "space_group": "Fm-3m (225)", "r²SCAN lattice constants, Å": [4.462, 4.462, 4.462], "r²SCAN bulk modulus, GPa": 336, "supercell": "128 sites, at least 12.62 Å from their images", "formation energy, eV per atom": {"r²SCAN": -0.74, "PBEsol": -0.68, "RPBE": -0.65, "optB86b-vdW": -0.7}, "r²SCAN mean Bader charges, e": {"Ta": 2.0, "C": -2.0}, "r²SCAN chemical potentials, in eV from the pure elements'": {"Ta-rich (where C vacancies cost nothing)": {"Ta": -0.85, "C": -0.63}, "C-rich": {"Ta": -1.48, "C": 0.0}}}, "values": {"migration barrier, eV": {"r²SCAN": 2.74, "PBEsol": 2.78, "RPBE": 2.56, "optB86b-vdW": 2.76, "HSE06": 2.86}, "vacancy's formation energy, eV": {"against pure C": {"r²SCAN": 0.63, "PBEsol": 0.43, "RPBE": 0.42, "optB86b-vdW": 0.6}, "Ta-rich (where C vacancies cost nothing)": {"r²SCAN": 0.0, "PBEsol": 0.0, "RPBE": 0.0, "optB86b-vdW": 0.0}, "C-rich": {"r²SCAN": 0.63, "PBEsol": 0.43, "RPBE": 0.42, "optB86b-vdW": 0.6}}, "activation energy with equilibrium vacancies, eV": {"Ta-rich (where C vacancies cost nothing)": {"r²SCAN": 2.74, "PBEsol": 2.78, "RPBE": 2.56, "optB86b-vdW": 2.76}, "C-rich": {"r²SCAN": 3.29, "PBEsol": 3.13, "RPBE": 2.87, "optB86b-vdW": 3.28}}, "binding energy of the lowest pair, eV": {"r²SCAN": 0.08, "PBEsol": 0.08, "RPBE": 0.1, "optB86b-vdW": 0.08}, "activation energy at a fixed concentration of vacancies, eV": {"r²SCAN": 2.66, "PBEsol": 2.7, "RPBE": 2.46, "optB86b-vdW": 2.68}, "r²SCAN binding energy of a pair 5.46 Å apart, eV": 0.08, "the path's highest hop that moves the guest": {"in which": "the guest moves 3.03 Å", "its top over the lowest pair, eV": {"r²SCAN": 2.16, "PBEsol": 2.25, "RPBE": 2.08, "optB86b-vdW": 2.3}}, "directions": "That barrier is for travel in all three dimensions.", "agreement": "r²SCAN, PBEsol, RPBE and optB86b-vdW put the migration barrier from 2.56 to 2.78 eV, a spread of 8% of r²SCAN's value."}, "rates": {"about": "Each is log₁₀ of a rate in s⁻¹, as ν exp(−E/kT) with that functional's energy. ν is 17 THz, the frequency in a sine-shaped well of the limiting hop's r²SCAN height, length and mass. That leaves out the entropy and the number of equivalent hops, which can add two or more decades, and an error of 0.1 eV is 0.75 decades at 400 °C.", "one pair's passages over the highest saddle": {"100 °C": {"r²SCAN": -23.8, "PBEsol": -24.3, "RPBE": -21.3, "optB86b-vdW": -24.1}, "400 °C": {"r²SCAN": -7.3, "PBEsol": -7.6, "RPBE": -5.9, "optB86b-vdW": -7.5}, "800 °C": {"r²SCAN": 0.4, "PBEsol": 0.2, "RPBE": 1.2, "optB86b-vdW": 0.2}}}, "the lowest form, in r²SCAN": {"form": "The guest is on a site of C, 0.01 Å from its centre. Empty site: C (5.5 Å from the guest).", "guest's nearest atoms' distances, Å": {"Ta": [2.37, 2.37, 2.38, 2.38, 2.38, 2.38]}, "guest's Bader charge, e": -1.28, "guest's Bader volume, Å³": 13.8, "guest's moment, μB": 0.0, "relaxation volume, Å³": 6.2, "atoms around the guest (x y z from it, Å)": "Ta -2.37 0.00 0.00; Ta 0.00 -2.37 0.00; Ta 0.02 0.02 -2.38; Ta 0.00 2.38 0.01; Ta 2.38 0.00 0.01; Ta 0.03 0.03 2.38; C -2.23 -2.23 0.00; C 0.00 -2.24 2.24; C -2.24 0.00 2.24; C 2.24 2.24 0.00; C -2.24 2.25 0.00; C 2.25 -2.24 0.00; C 0.00 -2.24 -2.24; C -2.24 0.00 -2.24; C 0.00 2.25 -2.24; C 2.25 0.00 -2.24; C 0.01 2.24 2.24; C 2.24 0.01 2.24"}, "the highest saddle, in r²SCAN": {"on a hop in which": "an atom of C moves 1.89 Å", "that atom's nearest atoms' distances, Å": {"Ni": [1.95], "Ta": [2.0, 2.06, 2.09]}, "guest's nearest atoms' distances, Å": {"C": [1.95], "Ta": [2.34, 2.39, 2.4, 2.41, 2.41, 2.45]}, "guest's Bader charge, e": -1.05, "guest's Bader volume, Å³": 12.9, "guest's moment, μB": 0.0, "relaxation volume, Å³": 10.9, "atoms around the guest (x y z from it, Å)": "C -1.28 -1.37 -0.53; Ta 0.03 0.16 -2.33; Ta 0.09 0.14 2.38; Ta 2.40 0.12 0.01; Ta 0.30 -2.39 0.15; Ta -2.40 0.27 0.04; Ta 0.08 2.45 0.04; C 0.11 -2.14 2.26; C -2.16 0.12 2.24; C 2.30 0.10 -2.21; C -2.22 0.19 -2.29; C 2.40 -2.14 0.04; C 0.07 2.33 -2.22; C -2.17 2.41 0.02; C 2.32 0.12 2.27; C 0.08 2.36 2.26; C 2.31 2.35 0.02"}, "path": {"about": "Energies here are r²SCAN's with the quicker settings, over form A, which is the lowest with the final ones. These hops can be repeated without end, and each round advances the guest by 1.58 Å along [1 0 -1] on average.", "forms": {"A": {"energy, eV": 0.0, "form": "The guest is on a site of C, 0.01 Å from its centre. Empty site: C (5.5 Å from the guest)."}, "B": {"energy, eV": 0.25, "form": "The guest is on a site of C, 0.06 Å from its centre. Empty site: C (3.1 Å from the guest)."}, "C": {"energy, eV": 2.4, "form": "The guest is on a site of C, 0.03 Å from its centre. Empty or shared sites: C (3.1 Å from the guest), C (3.1 Å from the guest). An atom of C lies off the sites, 1.85 Å from the guest."}}, "hops": [{"from": "B", "to": "C", "in which": "an atom of C moves 1.89 Å", "top, eV": 2.75}, {"from": "C", "to": "B", "in which": "an atom of C moves 1.89 Å", "top, eV": 2.75}, {"from": "B", "to": "B", "in which": "the guest moves 3.03 Å", "top, eV": 2.14}]}, "run_times": ["r²SCAN relaxation of the perfect supercell, in our DFT code (128 atoms): 65 s on 16 vCPUs (AMD EPYC).", "r²SCAN single points at the full cutoff, on the fine mesh with a search for lower electronic states, and on the coarse mesh, in our DFT code, 4 runs (127 to 128 atoms): 344 to 764 s each on 32 vCPUs (AMD EPYC, Intel Xeon).", "single points in PBEsol, RPBE, optB86b-vdW, in our DFT code, 4 runs (127 to 128 atoms): 127 to 638 s each on 8 vCPUs (AMD EPYC, Intel Xeon).", "relaxations of a reference crystal or molecule in each functional, in our DFT code, 8 runs (1 to 8 atoms): 5 to 18 s each on 8 vCPUs (AMD EPYC).", "a search for forms and paths with the learned potential PET-OMat-S 1.0, which only proposes structures (127 atoms): 710 s on 8 vCPUs (AMD EPYC).", "a stretch of the search for the lowest path, which is many r²SCAN relaxations and elastic bands, in our DFT code (127 atoms): 1,792 s on 16 vCPUs (Intel Xeon).", "r²SCAN single points at the full cutoff, on the fine mesh with a search for lower electronic states, and on the coarse mesh, in our DFT code, 2 runs (127 atoms): 872 to 1,115 s each on 16 vCPUs (AMD EPYC).", "single points in HSE06, in our DFT code (127 atoms): 56 s on one H200.", "a search for single sites' forms with the learned potential PET-OMat-S 1.0, which only proposes structures, 2 runs (127 to 128 atoms): 89 to 240 s each on 4 vCPUs (AMD EPYC, Intel Xeon).", "r²SCAN relaxations of one site, in our DFT code, 2 runs (127 to 128 atoms): 63 to 225 s each on 8 vCPUs (AMD EPYC, Intel Xeon)."]}